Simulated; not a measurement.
{"formula": "V2Fe3Ge2", "space_group": "R3m", "property": "lattice thermal conductivity", "of": {"temperature_K": 300}, "method": {"name": "the phonons' Boltzmann equation with three-phonon, four-phonon and isotope scattering, and wave-like tunnelling between branches, on forces from r²SCAN", "program": "The DFT code, phono3py 4.13 and FourPhonon 1.3, with our own scripts for the force constants", "known_error": "In our test of r²SCAN near 300 K on 44 crystals that are bonded in three dimensions, it lay typically 13% above single crystals' measured values and 50% above polycrystals', and one in ten was off by a factor of 2."}, "notes": ["The conductivity is a mean over directions, for the perfect lattice as it is at 0 K, whether or not that survives to this temperature.", "The force constants were fitted to the forces in 178 randomly displaced supercells, with Born charges found by perturbation theory with r²SCAN.", "The strongest bonds set the cubic forces' share, which says little of a loosely held atom.", "The carriers' medians are weighted by the heat that each mode carries, and that of the free path needn't be the product of the other two. These medians follow whichever modes still carry the heat, so more scattering can raise them.", "Branches are counted from the lowest at each wavevector.", "The phonons' mesh has 1,521 wavevectors, and a listed mode's share of the heat is that of all its equivalent wavevectors together. The modes nearest Γ also stand for the longer waves that the mesh misses, so their shares, and those of the lowest frequencies, depend on the mesh.", "Tunnelling between branches is in the conductivity, and is left out of the shares of the heat and of the medians.", "The grains' walls are taken to scatter every phonon. The values by axis within one grain include tunnelling.", "The crystal is taken as perfectly ordered, and any mixing of its elements on one kind of site, as in a solid solution, would usually lower the conductivity, and greatly if their masses differ widely.", "An element's sites are numbered in the order in which the structure lists them.", "Wavevectors q are in the reciprocal axes of the conventional cell.", "The remaining notes are on the crystal's structure and ground state.", "r²SCAN puts the magnetic metals Cr, Fe and Co too low in energy beside many of their compounds, so one that has been made can seem unstable, most of all where that element is among its competing phases.", "In an intermetallic compound, boride, carbide or silicide of a transition metal, the gap in r²SCAN can be too wide as well as too narrow."], "values": {"conductivity_W_per_m_K": 18, "conductivity_by_axis_W_per_m_K": {"a": 19, "b": 19, "c": 17}, "isotopically_pure_conductivity_W_per_m_K": 19, "conductivity_in_100_nm_grains_W_per_m_K": 11, "conductivity_by_axis_within_one_100_nm_grain_W_per_m_K": {"a": 12, "b": 12, "c": 10}, "frequency_below_which_heat_is_carried_in_100_nm_grains_cm-1": {"50%": 129, "90%": 267}, "percent_of_heat_by_the_lowest_three_branches_in_100_nm_grains": 60, "lattice_thermal_diffusivity_mm2_per_s": 6.2, "isochoric_heat_capacity_MJ_per_m3_K": 2.98, "heat_carriers": {"median_free_path_nm": 47, "median_speed_km_per_s": 3.6, "median_lifetime_ps": 12, "percent_of_heat_capacity_that_carries_half_the_heat": 1.6}, "frequency_below_which_heat_is_carried_cm-1": {"50%": 102, "90%": 245}, "percent_of_heat_by_frequency_cm-1": {"0 to 50": 14, "50 to 100": 34, "100 to 150": 25, "150 to 200": 10, "200 to 250": 7, "250 to 300": 6, "over 300": 3}, "percent_of_heat_by_branch": {"1": 21, "2": 25, "3": 26, "4": 4, "5": 5, "6": 3, "7 to 21": 16}, "modes_that_carry_the_most_heat": [{"branch": 3, "at": "q = (1/13, 0, 0)", "equivalent_wavevectors": 6, "frequency_cm-1": 53, "speed_km_per_s": 7.0, "lifetime_ps": 50, "percent_of_heat": 4.8}, {"branch": 2, "at": "q = (1/13, 0, 0)", "equivalent_wavevectors": 6, "frequency_cm-1": 30, "speed_km_per_s": 3.9, "lifetime_ps": 88, "percent_of_heat": 2.7}, {"branch": 3, "at": "q = (0, 1/13, 1/3)", "equivalent_wavevectors": 6, "frequency_cm-1": 65, "speed_km_per_s": 6.7, "lifetime_ps": 33, "percent_of_heat": 2.3}, {"branch": 3, "at": "q = (1/13, 0, 1/3)", "equivalent_wavevectors": 6, "frequency_cm-1": 65, "speed_km_per_s": 6.8, "lifetime_ps": 30, "percent_of_heat": 2.2}, {"branch": 3, "at": "q = (0, 0, 1/3)", "equivalent_wavevectors": 2, "frequency_cm-1": 41, "speed_km_per_s": 7.0, "lifetime_ps": 75, "percent_of_heat": 1.9}, {"branch": 3, "at": "q = (1/13, 1/13, 1/3)", "equivalent_wavevectors": 12, "frequency_cm-1": 97, "speed_km_per_s": 6.4, "lifetime_ps": 16, "percent_of_heat": 1.8}, {"branch": 1, "at": "q = (1/13, 0, 0)", "equivalent_wavevectors": 6, "frequency_cm-1": 28, "speed_km_per_s": 3.8, "lifetime_ps": 60, "percent_of_heat": 1.7}, {"branch": 2, "at": "q = (1/13, 0, 1/3)", "equivalent_wavevectors": 6, "frequency_cm-1": 38, "speed_km_per_s": 4.0, "lifetime_ps": 62, "percent_of_heat": 1.6}], "heat_capacity_weighted_anharmonic_linewidth_percent_of_frequency": 0.37, "cubic_forces_at_classical_thermal_displacements_percent_of_harmonic": 12, "four_phonon_percent_of_heat_carrying_phonons_scattering": 3, "tunnelling_percent_of_conductivity": 1}, "structure": {"cell": {"a": 3.95, "c": 19.142}, "sites": [["V", "3a", 0, 0, 0], ["V", "3a", 0, 0, 0.4904], ["Fe", "3a", 0, 0, 0.1226], ["Fe", "3a", 0, 0, 0.6177], ["Fe", "3a", 0, 0, 0.8707], ["Ge", "3a", 0, 0, 0.2522], ["Ge", "3a", 0, 0, 0.7414]], "relaxed_in": "r²SCAN", "starting_structure": "a calculated one from the Open Quantum Materials Database"}, "ground_state": {"method": "r²SCAN", "program": "dft", "energy_above_hull_meV_per_atom": 86, "magnetic_order": "none"}, "notes_on_the_results": {"notes": ["The conductivity would be 4% higher without four-phonon scattering, and 2% lower in the relaxation-time approximation.", "Our own correction for the longest sound waves, which phono3py's mesh samples poorly, gives 10% of the conductivity.", "By the fitted force constants, the lowest optical mode at Γ is 163 cm⁻¹, moving the atoms mostly perpendicular to c, with 62% of its kinetic energy on Ge (34% on Ge2 and 28% on Ge1) and 31% on Fe (20% on Fe2); and the lowest mode of the waves that double the cell, at q = (0, 0, 3/2), is 87 cm⁻¹, moving the atoms mostly perpendicular to c, with 52% of its kinetic energy on Fe (22% on Fe3 and 18% on Fe2), 32% on Ge (26% on Ge1) and 16% on V (15% on V2). A mode can be low because its atoms are heavy, so these shares needn't show which atom is held most loosely.", "A separate calculation of its harmonic spectrum, by frozen waves, found no imaginary mode at its own wavevectors."]}, "run_times": {"this_property": ["Drawing of randomly displaced supercells: 1 s on 4 vCPUs (AMD EPYC).", "r²SCAN single point, 182 runs: from 10 s (21 atoms, 4×4×4 k-mesh) to 43 s (35 atoms, 90 k-points) on 16 vCPUs, summing to 64 min.", "r²SCAN DFPT permittivity and Born charges with their ground state (7 atoms, 256 k-points, further k-points of its own for the field's response): 18 s on 16 vCPUs (AMD EPYC).", "phono3py and FourPhonon, phonon Boltzmann transport with three-phonon scattering and randomly sampled four-phonon processes, after a fit of force constants to given forces (7 atoms, 1,521 three-phonon q-points): 5.3 min on 16 vCPUs (AMD EPYC).", "Together these used 19 vCPU-hours."]}}